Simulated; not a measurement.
{"formula": "VNi3Al2", "space_group": "P4/mmm", "property": "vacancy", "of": {"defect": "V vacancy", "ends_as": "Ni on V's site beside a vacancy of Ni", "charge": 0}, "method": {"name": "r²SCAN supercell, relaxed in a fixed cell", "program": "dft", "known_error": "In 25 pure metals the vacancy's energy was 0.3 eV from the measured one on average and up to 1.1 eV off; no alloy or metallic compound was checked, and of magnetic compounds only two oxides, whose O vacancies were 0.3 and 0.9 eV too high."}, "notes": ["It is in an antiferromagnetic supercell of 108 atoms that repeats every 8.4 Å.", "In the compound the chemical potential of V is at most its element's, and wherever it is lower, the vacancy costs less by as much.", "The remaining notes are on the crystal's structure and ground state.", "r²SCAN can give a metal moments that are too large, or that the real one lacks, and can choose the wrong order."], "caution": "The crystal's structure or ground state is in some doubt; see the notes after the results.", "values": {"formation_energy_with_its_atom_put_in_its_element_eV": 1.87, "the_same_with_no_atom_moved_eV": 2.48, "element_as": "bcc V (space group Im-3m)", "change_of_net_moment_muB": 2.8}, "structure": {"cell": {"a": 2.787, "c": 9.198}, "sites": [["V", "1a", 0, 0, 0], ["Ni", "1d", 0.5, 0.5, 0.5], ["Ni", "2h", 0.5, 0.5, 0.1775], ["Al", "2g", 0, 0, 0.3377]], "relaxed_in": "r²SCAN", "starting_structure": "a calculated one from the Alexandria database"}, "ground_state": {"method": "r²SCAN", "program": "dft", "energy_above_hull_meV_per_atom": 31, "magnetic_order": "antiferromagnetic", "kind_of_order_is_decided_in_this_method": false}, "notes_on_the_results": {"notes": ["Relaxing moves the nearest atoms: 8 Ni by between 2.49 Å inwards and 0.04 Å outwards; 4 V by 0.04 Å inwards on average. One Ni atom moves into the empty site and leaves its own, so the defect is an antisite beside a vacancy of Ni. The distances that shorten by 0.4 Å or more, to under 3.6 Å, are 2 Ni–V from 4.70 to 2.79 Å, 1 Ni–Ni from 3.94 to 2.51 Å, 2 Ni–Ni from 4.29 to 2.54 Å, 1 Ni–Ni from 3.27 to 2.55 Å, 1 Ni–Ni from 5.12 to 2.57 Å and 1 Al–Ni from 5.13 to 3.14 Å.", "A learned potential (PET-OMat) gave DFT its first guess. It also pushed the atoms around this vacancy to look for other minima, and the lowest that it reached in that way led DFT to the form that counts. Such a search can miss a still lower one. Also relaxed: the same site from its first guess, 0.47 eV higher (its largest move is Ni's 0.13 Å).", "The remaining notes are on the crystal's structure and ground state.", "The magnetic order is undecided, since the lowest states are too close to rank with confidence."]}, "run_times": {"this_property": ["The learned potential PET-OMat, relaxations of a supercell with a vacancy (107 atoms, 1 defect position): 44 s on 16 vCPUs (Intel Xeon).", "r²SCAN relaxation in a fixed cell, 3 runs (16 k-points, spin-polarised): from 43 min (107 atoms, 5 steps) to 2.8 h (107 atoms, 7 steps) on 16 vCPUs (AMD EPYC), summing to 4.4 h.", "r²SCAN single point, 2 runs (spin-polarised): 63 s (12 atoms, 1,152 k-points) and 14 min (107 atoms, 16 k-points) on 16 vCPUs.", "r²SCAN single point (12 atoms, 144 k-points, spin-polarised): 45 s on 4 vCPUs (Intel Xeon).", "r²SCAN single point (107 atoms, 128 k-points, spin-polarised): 42 min on 32 vCPUs (AMD EPYC).", "Together these used 98 vCPU-hours.", "Its runs, timed or not, include those on the perfect crystal, but not any shared ones behind its element's energy."]}}